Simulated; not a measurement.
{"formula": "CsK2Mg3H9", "space_group": "R-3m", "property": "effective masses", "method": {"name": "r²SCAN without spin–orbit coupling or phonons, as the bare bands' conductivity masses, averaged over each edge's carriers at 300 K", "program": "The DFT code and BoltzTraP2 26.3.1", "known_error": "In our tests against HSE06 with spin–orbit coupling, r²SCAN's mean masses were 8% off for the electrons of 12 semiconductors and 13% off for the holes of nine, which were mostly too light."}, "notes": ["A carrier's mass is the harmonic mean over directions.", "The distance to the next band is the least at one k-point, among the states within 0.1 eV of the edge.", "Coordinates of k are in the reciprocal axes of the conventional cell.", "The remaining notes are on the crystal's structure and ground state.", "The gap in r²SCAN is typically 20 to 30% too narrow, by our tests."], "values": {"electron_mass_mₑ": 0.43, "electron_masses_by_direction_mₑ": {"in the ab plane": 0.4, "along c": 0.52}, "electron_density_of_states_mass_mₑ": 0.43, "effective_density_of_conduction_states_at_300_K_per_cm3": 7e+18, "conduction_bottom_at": "zone-boundary point k = (0, 0, 1.5)", "distance_to_the_next_conduction_band_eV": 1.62, "hole_mass_mₑ": 1.1, "hole_masses_by_direction_mₑ": {"in the ab plane": 1.2, "along c": 0.82}, "hole_density_of_states_mass_mₑ": 2.4, "effective_density_of_valence_states_at_300_K_per_cm3": 9.4e+19, "valence_top_at": "zone-boundary point k = (0.5, 0, 0.5)", "distance_to_the_next_valence_band_eV": 0.39}, "structure": {"cell": {"a": 5.966, "c": 21.981}, "sites": [["Cs", "3a", 0, 0, 0], ["K", "6c", 0, 0, 0.2138], ["Mg", "3b", 0, 0, 0.5], ["Mg", "6c", 0, 0, 0.3791], ["H", "9e", 0.5, 0, 0], ["H", "18h", 0.1434, 0.8566, 0.558]], "relaxed_in": "r²SCAN", "starting_structure": "a calculated one, made by putting other elements into a structure from the Materials Project or the Crystallography Open Database and relaxing it with the learned potential PET-OMat"}, "ground_state": {"method": "r²SCAN", "program": "dft", "energy_above_hull_meV_per_atom": 34, "magnetic_order": "none"}, "run_times": {"this_property": ["r²SCAN single point with band energies, 2 runs (15 atoms, 50 k-points): 9 s (bands at 32 k-points) and 13 s (bands at 8 k-points) on 4 vCPUs (Intel Xeon).", "r²SCAN single point with band energies, 4 runs (15 atoms, 50 k-points): from 6 s (bands at 320 k-points) to 12 s (bands at 217 k-points) on 16 vCPUs, summing to 39 s.", "BoltzTraP2, band interpolation and Boltzmann transport (15 atoms, 3 bands, 428 irreducible k-points): 10 s on 4 vCPUs (AMD EPYC).", "Together these used 13 vCPU-minutes."]}}